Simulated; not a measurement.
{"formula": "Li3ScI6", "space_group": "C2", "property": "electric field gradients and quadrupole couplings", "method": {"name": "r²SCAN+rVV10", "program": "dft", "known_error": "In our tests on 74 crystals, 83 quadrupole couplings of various elements lay typically 10% from the measured ones, and within 25% four times in five, though small ones can be far off."}, "notes": ["The gradients are for atoms at rest. Vzz is the tensor's principal value of largest size. A coupling is the size of eQVzz/h, for the isotope's tabulated quadrupole moment Q (Stone, IAEA, INDC(NDS)-0833, 2021). A site's number counts its element's sites in the structure's order.", "Spin–orbit coupling is left out, which can move the gradients at and beside I. In our tests it moved some heavy elements' by next to nothing, and Bi's in Bi₂Se₃ by over half.", "The remaining notes are on the crystal's structure and ground state.", "The gap of a halide in r²SCAN+rVV10 is typically 25 to 35% too narrow, by our tests.", "With spin–orbit coupling a gap in r²SCAN+rVV10 is usually too narrow, so it needn't be nearer the real one than the gap without."], "caution": "Some of these results are doubtful; see the notes after them.", "values": {"sites": {"Li1": {"Vzz_1e21_V_per_m2": 0.046, "asymmetry": 0.03, "isotope": "7Li", "quadrupole_coupling_size_MHz": 0.045, "highest_NQR_line_MHz": 0.022}, "Li2": {"Vzz_1e21_V_per_m2": -0.018, "asymmetry": 0.46, "isotope": "7Li", "quadrupole_coupling_size_MHz": 0.017, "highest_NQR_line_MHz": 0.009}, "Li3": {"Vzz_1e21_V_per_m2": -0.034, "asymmetry": 0.28, "isotope": "7Li", "quadrupole_coupling_size_MHz": 0.033, "highest_NQR_line_MHz": 0.017}, "Sc": {"Vzz_1e21_V_per_m2": -0.45, "asymmetry": 0.34, "isotope": "45Sc", "quadrupole_coupling_size_MHz": 2.39, "highest_NQR_line_MHz": 0.505}, "I1": {"Vzz_1e21_V_per_m2": 12.0, "asymmetry": 0.89, "Vzz_axis": "towards a neighbouring Sc", "isotope": "127I", "quadrupole_coupling_size_MHz": 200, "highest_NQR_line_MHz": 53.7}, "I2": {"Vzz_1e21_V_per_m2": 19.3, "asymmetry": 0.04, "Vzz_axis": "along its bonds to Li and Sc", "isotope": "127I", "quadrupole_coupling_size_MHz": 321, "highest_NQR_line_MHz": 96.3}, "I3": {"Vzz_1e21_V_per_m2": 11.4, "asymmetry": 0.84, "Vzz_axis": "towards a neighbouring Sc", "isotope": "127I", "quadrupole_coupling_size_MHz": 190, "highest_NQR_line_MHz": 51.4}}}, "structure": {"cell": {"a": 7.272, "b": 12.541, "c": 7.289, "beta": 109.19}, "sites": [["Li", "2a", 0, 0, 0], ["Li", "2a", 0, 0.3429, 0], ["Li", "2b", 0, 0.5143, 0.5], ["Sc", "2a", 0, 0.6711, 0], ["I", "4c", 0.2396, 0.5081, 0.2487], ["I", "4c", 0.244, 0.8337, 0.2419], ["I", "4c", 0.253, 0.1685, 0.2393]], "relaxed_in": "r²SCAN+rVV10", "starting_structure": "a calculated one, made by putting other elements into a structure from the Materials Project or the Crystallography Open Database and relaxing it with the learned potential PET-OMat"}, "ground_state": {"method": "r²SCAN+rVV10", "program": "dft", "energy_above_hull_meV_per_atom": 6, "magnetic_order": "none"}, "notes_on_the_results": {"notes": ["By Löwdin's projections, I1's p orbital along the axis of Vzz holds 1.76 electrons, and the two across it 1.87 each on average; I2's p orbital along the axis of Vzz holds 1.75 electrons, and the two across it 1.88 each on average; I3's p orbital along the axis of Vzz holds 1.76 electrons, and the two across it 1.87 each on average. These counts move charge from anions to cations, so they compare only between sites with like neighbours, and to about 0.03 electron. In our tests an imbalance of under 0.2 electron followed the gradient poorly.", "Where the asymmetry is near 1, Vzz's sign and axis say little."]}, "run_times": {"this_property": ["r²SCAN+rVV10 single point with electric field gradients (10 atoms, 5×5×5 k-mesh): 16 s on 16 vCPUs (Intel Xeon).", "r²SCAN+rVV10 single point (10 atoms, 5×5×5 k-mesh): 23 s on 16 vCPUs (Intel Xeon).", "Together these used 10 vCPU-minutes."]}}